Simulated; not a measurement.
{"formula": "Pd8PtAs2", "space_group": "C2/m", "property": "Bader charges", "method": {"name": "r²SCAN, with Bader's analysis of the density", "program": "our DFT code", "known_error": "In our tests on over 100 crystals, our DFT code's and VASP's mean charges of an element differed by 0.01 e in the median, and by about 0.3 e at most, in perchlorates, where our DFT code's match a calculation with all the electrons."}, "notes": ["Sites are numbered by element in the order of the structure's list, and are given only where an element's atoms differ by 0.05 e or more.", "A Bader charge is not an oxidation state: in a salt it's usually smaller, and in an alloy it also counts how the atoms share the space.", "Our own script averages the atoms' charges, and gives any maximum of the density on a bond between two like atoms of a non-metal or metalloid to those atoms.", "Electrons between the atoms, as in an electride, count as an atom's unless the density has a maximum there.", "The values leave out spin–orbit coupling."], "values": {"mean_charges_e": {"Pd": -0.03, "Pt": -0.29, "As": 0.25}, "charges_of_unlike_sites_e": {"Pd1": -0.05, "Pd2": -0.03, "Pd3": 0.01, "Pd4": -0.03}, "mean_basin_volumes_Å3": {"Pd": 15.3, "Pt": 18.1, "As": 14.0}}, "structure": {"cell": {"a": 14.139, "b": 4.058, "c": 6.418, "beta": 114}, "sites": [["Pd", "4i", 0.0983, 0, 0.4716], ["Pd", "4i", 0.178, 0, 0.9455], ["Pd", "4i", 0.336, 0, 0.7522], ["Pd", "4i", 0.4615, 0, 0.2516], ["Pt", "2a", 0, 0, 0], ["As", "4i", 0.3067, 0, 0.3315]], "relaxed_in": "r²SCAN", "starting_structure": "a calculated one from the Alexandria database"}, "ground_state": {"method": "r²SCAN", "program": "our DFT code", "energy_above_hull_meV_per_atom": 52, "magnetic_order": "none"}, "run_times": {"this_property": ["Our DFT code, r²SCAN single point with Bader charges (11 atoms, 512 k-points): 21 s on 16 vCPUs (Intel Xeon)."]}}